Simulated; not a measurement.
{"formula": "Mn2Te3", "space_group": "P6_3/mcm", "property": "plasma frequency and Fermi velocity", "method": {"name": "r²SCAN", "program": "The DFT code and BoltzTraP2 26.3.1", "known_error": "In our tests on 28 metals, its plasma frequencies missed the measured ones by 13% in the median and were mostly too high, most of all in the magnets Fe and FeSn, at 1.7 and 2.6 times the measured."}, "notes": ["BoltzTraP2 interpolated the bands from 440 irreducible k-points. The sums over the Fermi surface are at 300 K, without spin–orbit coupling. The plasma frequency is Drude's, unscreened. All electrons are taken to have one mean free path λ, which isn't calculated. Correlations that make electrons heavier are left out.", "These are the figures of the magnetic order that is given, and can change much with that order.", "The remaining notes are on the crystal's structure and ground state.", "r²SCAN can give a metal moments that are too large, or that the real one lacks, and can choose the wrong order.", "r²SCAN's large moments on Mn made several metals' volumes over 5% too large in our tests."], "caution": "The crystal's structure or ground state is in some doubt; see the notes after the results.", "values": {"plasma_frequency_eV": 2.64, "rms_fermi_velocity_1e5_m_per_s": 4.86, "resistivity_times_mean_free_path_1e-16_ohm_m2": 37.0, "lowest_plasma_frequency_eV": 2.41, "highest_plasma_frequency_eV": 3.06, "resistivity_times_mean_free_path_along_best_axis_1e-16_ohm_m2": 28.8, "resistivity_times_mean_free_path_along_worst_axis_1e-16_ohm_m2": 43.1, "spin_polarisation_of_current_percent": 93}, "structure": {"cell": {"a": 6.914, "c": 6.271}, "sites": [["Mn", "4d", "1/3", "2/3", 0], ["Te", "6g", 0.3212, 0, 0.25]], "relaxed_in": "r²SCAN", "starting_structure": "a calculated one from the Alexandria database"}, "ground_state": {"method": "r²SCAN", "program": "dft", "energy_above_hull_meV_per_atom": 74, "magnetic_order": "ferromagnetic"}, "notes_on_the_results": {"notes": ["The plasma frequency is 2.41 eV in the ab plane and 3.06 along c, with a root mean square of 2.64.", "The resistivity times λ is 43.1 × 10⁻¹⁶ Ω m² in the ab plane and 28.8 along c, with a harmonic mean of 37.0.", "The mean plasma frequency is 2.59 eV for the majority spin and 0.51 eV for the minority spin, which add in squares. In these sums the two spins have 0.29 and 0.01 states per eV and atom, with root-mean-square velocities of 4.83 and 5.84 × 10⁵ m/s. With one relaxation time, the current's spin polarisation is 93%, in favour of the majority spin.", "The remaining notes are on the crystal's structure and ground state.", "Another structure of this formula, one built by analogy with a form of Cr₂Te₃, in space group P-31c, lies 44 meV per atom below the crystal."]}, "run_times": {"this_property": ["r²SCAN single point with band energies, 7 runs (10 atoms, 392 k-points, spin-polarised): from 12 s (bands at 84 k-points) to 71 s (bands at 320 k-points) on 16 vCPUs, summing to 4.0 min.", "BoltzTraP2, band interpolation and Boltzmann transport, 4 runs (10 atoms): from 5 s (13 bands, 192 irreducible k-points) to 9 s (14 bands, 440 irreducible k-points) on 4 vCPUs (AMD EPYC), summing to 26 s.", "Together these used 65 vCPU-minutes."]}}